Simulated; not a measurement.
{"formula": "Fe3Co", "space_group": "P2/m", "property": "plasma frequency and Fermi velocity", "method": {"name": "r²SCAN", "program": "The DFT code and BoltzTraP2 26.3.1", "known_error": "In our tests on 28 metals, its plasma frequencies missed the measured ones by 13% in the median and were mostly too high, most of all in the magnets Fe and FeSn, at 1.7 and 2.6 times the measured."}, "notes": ["BoltzTraP2 interpolated the bands from 1180 irreducible k-points. The sums over the Fermi surface are at 300 K, without spin–orbit coupling. The plasma frequency is Drude's, unscreened. All electrons are taken to have one mean free path λ, which isn't calculated. Correlations that make electrons heavier are left out.", "These are the figures of the magnetic order that is given, and can change much with that order.", "The remaining notes are on the crystal's structure and ground state.", "r²SCAN puts the magnetic metals Cr, Fe and Co too low in energy beside many of their compounds, so one that has been made can seem unstable, most of all where that element is among its competing phases.", "r²SCAN can give a metal moments that are too large, or that the real one lacks, and can choose the wrong order."], "caution": "The crystal's structure or ground state is in some doubt; see the notes after the results.", "values": {"plasma_frequency_eV": 6.25, "rms_fermi_velocity_1e5_m_per_s": 7.29, "resistivity_times_mean_free_path_1e-16_ohm_m2": 10.9, "lowest_plasma_frequency_eV": 5.94, "highest_plasma_frequency_eV": 6.49, "resistivity_times_mean_free_path_along_best_axis_1e-16_ohm_m2": 9.45, "resistivity_times_mean_free_path_along_worst_axis_1e-16_ohm_m2": 12.6, "spin_polarisation_of_current_percent": 70}, "structure": {"cell": {"a": 2.473, "b": 4.007, "c": 4.708, "beta": 100.41}, "sites": [["Fe", "1a", 0, 0, 0], ["Fe", "2n", 0.2592, 0.5, 0.7492], ["Co", "1g", 0.5, 0, 0.5]], "relaxed_in": "r²SCAN", "starting_structure": "a calculated one from the Alexandria database"}, "ground_state": {"method": "r²SCAN", "program": "dft", "energy_above_hull_meV_per_atom": 29, "magnetic_order": "ferromagnetic"}, "notes_on_the_results": {"notes": ["The plasma frequency is 6.49 eV at 10° from a, 6.31 along b and 5.94 at 10° from the normal to the ab plane, with a root mean square of 6.25.", "The resistivity times λ is 9.45 × 10⁻¹⁶ Ω m² at 9° from a, 11.3 along b and 12.6 at 9° from the normal to the ab plane, with a harmonic mean of 10.9.", "The mean plasma frequency is 5.77 eV for the majority spin and 2.40 eV for the minority spin, which add in squares. In these sums the two spins have 0.13 and 0.20 states per eV and atom, with root-mean-square velocities of 10.7 and 3.59 × 10⁵ m/s. With one relaxation time, the current's spin polarisation is 70%, in favour of the majority spin.", "The remaining notes are on the crystal's structure and ground state.", "Another structure of this formula, one from the Materials Project in space group P4/mmm, lies 24 meV per atom below the crystal."]}, "run_times": {"this_property": ["r²SCAN single point with band energies, 4 runs (4 atoms, 4,620 k-points, spin-polarised): from 22 s (bands at 450 k-points) to 29 s (bands at 590 k-points) on 16 vCPUs (AMD EPYC), summing to 1.8 min.", "BoltzTraP2, band interpolation and Boltzmann transport, 2 runs (4 atoms, 10 bands): 17 s (450 irreducible k-points) and 23 s (1,180 irreducible k-points) on 4 vCPUs (AMD EPYC).", "Together these used 31 vCPU-minutes."]}}